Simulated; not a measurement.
{"series": "Y through openings in graphene", "what_changes": "the opening", "about": "These values are gathered from the members' own records, and the series may have further members that aren't given here. A pair of members is compared in the methods that have both. The methods disagree on it if two put it in opposite orders, each by more than any stated margin, and it's otherwise too close to tell if one is within that margin. Signs are counted likewise. A percentage is null where the mean size is within the margin. Agreement between methods doesn't show that they're right.", "quantities": [{"quantity": "the barrier for one neutral atom to pass through, from where it lands on the upper face (0 where it falls into the opening; a low one can hide a deep trap, as it leaves out the energy to get away), in eV"}, {"quantity": "the atom's binding energy in the deepest minimum that was found at the opening with the sheet's atoms in their places, from the free atom (positive where it binds), in eV", "methods_and_checks": ["Plane-wave PAW DFT in our DFT code, on a neutral, free-standing sheet. r²SCAN+rVV10 (in TaS₂ and NbS₂, rev-vdW-DF2) relaxed the minima and paths, which the learned potential PET-MAD-S 1.6 proposed, and the other functionals are single points at its structures. The barriers are unchecked, as we found no measured one for a metal's passage through a known opening. Against related measurements, mostly on supported sheets or bulk crystals, r²SCAN+rVV10 missed two of our marks. Taking a top under the free atom's energy plus 0.3 eV as passable, it gave 4 of 5 reported outcomes (3 of them inferred with DFT's help), but not the only one that was blocked, Au at bilayer silica. For K on graphene it gave a binding 46% (0.46 eV) stronger, and a height just over 7% lower, than those on graphite, against marks of 25% and 7%. It met our marks on 6 bond lengths in graphene's holes (1.2% off on average; 4 are EXAFS fits of N-doped carbon powders) and on adatoms' sites and magnetism (5 of 6 right, but not Co's site). The search can miss a lower path or minimum. A second one, with other random starts and twice the effort, moved 5 of 58 random cases' barriers by over 0.1 eV: one down by 0.4 eV (53%), and four up by 8 to 14%. Another learned potential led DFT to a barrier over 0.1 eV lower in 2 of 27 (by 4 to 5%), and to such a deeper minimum in 1 of 28 (by 7% of its binding). Cells about twice as large moved 10 barriers by 0.05 eV on average (1.5% of their mean, but 45% of the smallest), and their binding energies by up to 7%, though the cases that depend most on the k-mesh weren't among them. In 4 cases VASP, on the same structures, differed by up to 0.02 eV in the barrier (at most 8%) and up to 0.13 eV in the binding energy (29% of that one)."], "members": [{"member": "a 21.8° tilt boundary of pentagons and heptagons", "r²SCAN+rVV10": 2.89, "HSE06+rVV10": 2.97, "rev-vdW-DF2": 2.79, "RPBE": 2.07}, {"member": "no defect", "r²SCAN+rVV10": 1.75, "HSE06+rVV10": 1.69, "rev-vdW-DF2": 1.7, "RPBE": 0.95}, {"member": "a single C vacancy", "r²SCAN+rVV10": 6.32, "HSE06+rVV10": 6.51, "rev-vdW-DF2": 6.34, "RPBE": 5.68}, {"member": "a single C vacancy whose 3 rim atoms are replaced by N", "r²SCAN+rVV10": 6.35, "HSE06+rVV10": 6.35, "rev-vdW-DF2": 6.22, "RPBE": 5.34}, {"member": "a divacancy", "r²SCAN+rVV10": 5.79, "HSE06+rVV10": 5.82, "rev-vdW-DF2": 5.21, "RPBE": 4.3}, {"member": "a divacancy rebuilt as three pentagons and three heptagons", "note": "A fresh run at the landing from above ended 0.06 eV over the relaxation's electronic state. The lower energy is given, and the other runs there started from the fresh one.", "r²SCAN+rVV10": 4.18, "HSE06+rVV10": 4.41, "rev-vdW-DF2": 3.95, "RPBE": 3.23}, {"member": "a divacancy whose 4 rim atoms are replaced by N", "r²SCAN+rVV10": 8.57, "HSE06+rVV10": 8.53, "rev-vdW-DF2": 8.26, "RPBE": 7.26}, {"member": "a divacancy whose 4 rim atoms are replaced by N and O in turn", "note": "In its deepest minimum the guest has opened a bond of the sheet, and pushed one O 1.9 Å from its site. That minimum still counts, as each atom keeps at least half of its bonds.", "r²SCAN+rVV10": 6.49, "HSE06+rVV10": 6.32, "rev-vdW-DF2": 6.2, "RPBE": 5.4}, {"member": "a divacancy whose 4 rim atoms are replaced by O", "note": "In its deepest minimum the guest has opened a bond of the sheet, and pushed one O 1.8 Å from its site. That minimum still counts, as each atom keeps at least half of its bonds.", "r²SCAN+rVV10": 4.96, "HSE06+rVV10": 4.6, "rev-vdW-DF2": 4.61, "RPBE": 3.99}, {"member": "a divacancy whose 4 rim atoms each carry one H", "r²SCAN+rVV10": 2.86, "HSE06+rVV10": 2.83, "rev-vdW-DF2": 2.81, "RPBE": 2.06}, {"member": "a trivacancy", "r²SCAN+rVV10": 7.34, "HSE06+rVV10": 7.36, "rev-vdW-DF2": 6.86, "RPBE": 5.84}, {"member": "a four-atom hole (one C and its three neighbours)", "r²SCAN+rVV10": 5.93, "HSE06+rVV10": 5.9, "rev-vdW-DF2": 5.18, "RPBE": 4.16}, {"member": "a four-atom hole (one C and its three neighbours) whose 6 rim atoms each carry one H", "r²SCAN+rVV10": 3.67, "HSE06+rVV10": 3.57, "rev-vdW-DF2": 3.59, "RPBE": 2.83}, {"member": "a six-atom hole (one ring)", "r²SCAN+rVV10": 10.0, "HSE06+rVV10": 9.98, "rev-vdW-DF2": 10.98, "RPBE": 10.28}, {"member": "a six-atom hole (one ring) whose 6 rim atoms are replaced by N", "r²SCAN+rVV10": 8.85, "HSE06+rVV10": 8.47, "rev-vdW-DF2": 8.66, "RPBE": 7.89}, {"member": "a six-atom hole (one ring) whose 6 rim atoms are replaced by O", "r²SCAN+rVV10": 2.56, "HSE06+rVV10": 2.09, "rev-vdW-DF2": 2.39, "RPBE": 1.61}, {"member": "a six-atom hole (one ring) whose 6 rim atoms each carry one F", "note": "In r²SCAN+rVV10 a minimum with an atom of the sheet out of its place lies 5.49 eV deeper.", "r²SCAN+rVV10": 2.34, "HSE06+rVV10": 2.26, "rev-vdW-DF2": 2.27, "RPBE": 1.51}, {"member": "a six-atom hole (one ring) whose 6 rim atoms each carry one H", "r²SCAN+rVV10": 2.16, "HSE06+rVV10": 2.16, "rev-vdW-DF2": 2.15, "RPBE": 1.51}], "agreement": {"margin": 0.1, "all methods": {"on_each_member's_sign": {"agree": 18, "disagree": 0}, "on_each_pair's_order": {"agree": 144, "too_close_to_tell": 6}}, "HSE06+rVV10 against r²SCAN+rVV10": {"on_each_member's_sign": {"agree": 18, "disagree": 0}, "on_each_pair's_order": {"agree": 144, "disagree": 2, "too_close_to_tell": 7}, "mean_difference": -0.0661, "mean_absolute_difference_as_percent_of_the_mean_size": 2.5, "mean_absolute_difference_in_changes_between_members_as_percent_of_their_mean_size": 6.7}, "rev-vdW-DF2 against r²SCAN+rVV10": {"on_each_member's_sign": {"agree": 18, "disagree": 0}, "on_each_pair's_order": {"agree": 148, "disagree": 1, "too_close_to_tell": 4}, "mean_difference": -0.158, "mean_absolute_difference_as_percent_of_the_mean_size": 5.2, "mean_absolute_difference_in_changes_between_members_as_percent_of_their_mean_size": 11.7}, "RPBE against r²SCAN+rVV10": {"on_each_member's_sign": {"agree": 18, "disagree": 0}, "on_each_pair's_order": {"agree": 145, "disagree": 2, "too_close_to_tell": 6}, "mean_difference": -0.95, "mean_absolute_difference_as_percent_of_the_mean_size": 19.0, "mean_absolute_difference_in_changes_between_members_as_percent_of_their_mean_size": 15.4}}}]}